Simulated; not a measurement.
{"formula": "CaLaCuSi3", "space_group": "Fmmm", "property": "optical response and colour of a metal", "method": {"name": "r²SCAN", "program": "dft", "known_error": "In our tests on 21 metals, its reflectance near 633 nm missed the measured one by 4 percentage points in the median, but by 19 to 28 in copper, TiN and AuAl₂, and in an earlier test by 38 in VN."}, "notes": ["The spectrum is that of independent particles, without local fields or spin–orbit coupling. The free electrons' damping isn't calculated, but taken as 0.1 eV. The transitions between bands are smeared by 0.1 eV, and their lifetimes, which would smooth peaks and dips, are left out.", "A reflectance is a flat surface's at normal incidence, and the colour is that of its mirror reflection in daylight. They and ε are means over polarisations. The film is free-standing and has that mean ε, and the sunlight is AM1.5G. The sphere is far smaller than the wavelength, and a value for a range is a mean over photon energy. The dip is the lowest clear local minimum from 390 to 750 nm, and its place is only rough.", "r²SCAN misplaces the f levels of La, so the transitions from or to them are unreliable.", "The lowest plasmon is taken as the first energy at which ε₁ rises through zero with an ε₂ under 2, or under 5 if that zero is sharp. The strongest peak of energy loss can lie far higher. Over 8 eV ε₁ often grazes zero, so the plasmon can be many eV wide, and another zero could have counted. Its energy hasn't been tested against measurement."], "structure": {"cell": {"a": 8.122, "b": 8.827, "c": 14.026}, "sites": [["Ca", "8h", 0, 0.2452, 0], ["La", "8f", 0.25, 0.25, 0.25], ["Cu", "8i", 0, 0, 0.3349], ["Si", "8i", 0, 0, 0.1684], ["Si", "16n", 0.245, 0, 0.4158]], "relaxed_in": "r²SCAN", "starting_structure": "a calculated one from the Open Quantum Materials Database"}, "values": {"unscreened_plasma_energy_of_free_electrons_eV": 2.79, "least_unscreened_plasma_energy_over_polarisations_eV": 2.12, "polarisation_of_plasmon_and_onset": "along a", "lowest_plasmon_eV": 14.01, "interband_onset_eV": null, "reflectance_percent": {"450 nm": 41, "550 nm": 45, "633 nm": 44, "650 nm": 44}, "permittivity_at_633_nm": {"ε1": 9.1, "ε2": 17}, "dip_in_reflectance": {"wavelength_nm": 470, "reflectance_percent": 41}, "interband_ε2": {"0.5 eV": 18, "0.75 eV": 18, "1 eV": 15, "1.25 eV": 14, "1.5 eV": 17, "2 eV": 17, "3 eV": 14, "5 eV": 8.8}, "colour_CIELAB": {"L*": 73, "a*": -1, "b*": 4, "C*": 4}, "sunlight_absorbed_by_an_opaque_piece_percent": 55, "daylight_through_a_10_nm_film_percent": 28, "width_of_hyperbolic_range_eV": 0.0, "absorption_of_a_small_sphere_in_water_um2_per_um3": {"400 to 700 nm": 13, "700 to 1350 nm": 5.5}, "mean_interband_ε2_from_800_to_2500_nm": 16}, "ground_state": {"method": "r²SCAN", "program": "dft", "energy_above_hull_meV_per_atom": 27, "magnetic_order": "none"}, "notes_on_the_results": {"notes": ["The free electrons' plasma energy is 2.79 eV (3.5 along a, 2.1 along b and 2.5 along c). The plasmon is given for light polarised along a, where the crystal conducts best. That polarisation's ε₁ first rises through zero at 0.72 eV, but with an ε₂ of 20 that is too damped to count as a plasmon. The lowest zero that is sharp, or has little loss, is the plasmon at 14.01 eV.", "Up to 8 eV, the mean ε₂ of the transitions between bands has local peaks of 17 at 2.1 eV and 16 at 3.3 eV. For light polarised along a, the ε₂ of the transitions between bands is already over 1 at 0.3 eV, the lowest energy that is looked at, so no onset is given. A clear window, in which it stays under 1 just above the plasmon, is looked for only where the plasmon lies under 5 eV.", "At 633 nm, by axis, ε is 12 + 22i along a, 3.8 + 8.2i along b and 12 + 20i along c. Depending on the polarisation, it reflects 51% along a, 33% along b and 48% along c, a contrast of 18 points.", "The absorption of a small sphere of it in water has no strong, clear peak between 0.5 and 5 eV, but rises to 53 μm² per μm³ by 5 eV. The sphere's plasmon needs ε₁ near −3.5 and a small ε₂.", "From 3.28 eV to 5.93 eV, ε₁ is negative for one polarisation and positive for another, and that is the widest of several such stretches. But to count as hyperbolic it has to be larger in size than ε₂ in both, and no such range is 0.05 eV wide. Within that stretch it comes nearest at 3.71 eV, where ε is −3.8 + 12i along a, 3.3 + 11i along b and −3.9 + 14i along c.", "The remaining notes are on the crystal's structure and ground state.", "Another structure of this formula, one from OQMD in space group Fmmm too but with its atoms arranged differently, lies 25 meV per atom below the crystal."]}, "run_times": {"this_property": ["r²SCAN single point with independent-particle optics (12 atoms, 243 k-points, 159 bands, k·p interpolation between the k-points): 2.6 min on 4 vCPUs (AMD EPYC)."]}}